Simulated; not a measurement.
{"formula": "BiTiSbO6", "space_group": "P312", "property": "spin–orbit splittings at the band edges", "method": {"name": "r²SCAN with spin–orbit coupling", "program": "dft", "known_error": "In our tests on 11 semiconductors with no atom heavier than tellurium, r²SCAN's split-off energies were typically 5% under the measured ones (in Carrier and Wei, arXiv:cond-mat/0403409), while its gaps are usually too narrow, and its spin splittings have had only one test against measurement (Sakano et al., arXiv:1205.3005)."}, "notes": ["The bands, and so the gap, were made self-consistent with spin–orbit coupling, with no atom moved.", "Coordinates of k are in the reciprocal axes of the conventional cell.", "The remaining notes are on the crystal's structure and ground state.", "With spin–orbit coupling a gap in r²SCAN is usually too narrow, so it needn't be nearer the real one than the gap without."], "structure": {"cell": {"a": 5.231, "c": 4.961}, "sites": [["Bi", "1a", 0, 0, 0], ["Ti", "1d", "1/3", "2/3", 0.5], ["Sb", "1f", "2/3", "1/3", 0.5], ["O", "6l", 0.0022, 0.3715, 0.2825]], "relaxed_in": "r²SCAN", "starting_structure": "a calculated one, made by putting other elements into a structure from the Materials Project or the Crystallography Open Database and relaxing it with the learned potential PET-OMat"}, "values": {"r²SCAN_gap_without_the_coupling_eV": 2.21, "r²SCAN_gap_with_the_coupling_eV": 2.08, "valence_top_at": "A", "conduction_bottom_at": "near k = (0.03, 0, 0.5)", "valence_spin_splitting_meV": 0, "valence_spin_splitting_coefficient_α_eV_Å": "under 0.05", "conduction_spin_splitting_meV": 47, "conduction_spin_splitting_coefficient_α_eV_Å": 0.54}, "ground_state": {"method": "r²SCAN", "program": "dft", "energy_above_hull_meV_per_atom": 27, "magnetic_order": "none"}, "notes_on_the_results": {"notes": ["Without the coupling, neither edge is a threefold level that lies clear of the other bands, so no split-off energy is given.", "Spins at the valence edge: the band's two branches lie within 1 meV of each other. Near A they have no splitting that is linear in k, or one with a coefficient under 0.05 eV Å. The fit gives about 0.038, which is too small to be resolved here.", "Spins at the conduction edge: the band's two branches lie 47 meV apart. The edge lies 0.043 Å⁻¹ from A, where time reversal makes them meet, and 12 meV lower than the band there. Near A they part by 2αk, with a linear coefficient α of 0.54 eV Å across [0 0 1] and 0.08 along it. The spins point towards the point or away from it, in a radial pattern. Their component along any one axis makes up at most 50% of their squared length, with each direction of k weighted by its splitting squared. Rashba's pattern makes up 0% of the spins' squared length, with the same weights.", "The remaining notes are on the crystal's structure and ground state.", "Without spin–orbit coupling, a wide gap in r²SCAN of an oxide of Bi is typically within about 10% of the measured edge of absorption."]}, "run_times": {"this_property": ["r²SCAN+SOC single point with band energies (9 atoms, 96 k-points, with a search for the band edges over many further k-points): 15 s on 16 vCPUs (AMD EPYC)."]}}